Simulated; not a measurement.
{"formula": "ErOF", "space_group": "R-3m", "property": "electric field gradients and quadrupole couplings", "method": {"name": "r²SCAN", "program": "our DFT code", "known_error": "In our tests on 74 crystals, 83 quadrupole couplings of various elements lay typically 10% from the measured ones, and within 25% four times in five, though small ones can be far off."}, "notes": ["The gradients are for atoms at rest. Vzz is the tensor's principal value of largest size. A coupling is the size of eQVzz/h, for the isotope's tabulated quadrupole moment Q (Stone, IAEA, INDC(NDS)-0833, 2021).", "Any hyperfine field from the 4f moments of Er is left out.", "The remaining notes are on the crystal's structure and ground state.", "Er is calculated as trivalent, with its 4f electrons held in the core, so their moment and levels are left out. Its PAW file is pslibrary's, regenerated with an added f projector that was set by agreement with VASP.", "The gap in r²SCAN is usually too narrow, but the 4f levels that are left out, above all Pr's and Tb's, can really lie inside a wide gap, and make the real one narrower still."], "values": {"sites": {"Er": {"Vzz_1e21_V_per_m2": null}, "O": {"Vzz_1e21_V_per_m2": -0.56, "asymmetry": 0.0, "Vzz_axis": "along c (towards a neighbouring Er)", "isotope": "17O", "quadrupole_coupling_size_MHz": 0.345, "highest_NQR_line_MHz": 0.104}, "F": {"Vzz_1e21_V_per_m2": 1.11, "asymmetry": 0.0}}}, "structure": {"cell": {"a": 3.745, "c": 18.623}, "sites": [["Er", "6c", 0, 0, 0.2416], ["O", "6c", 0, 0, 0.1212], ["F", "6c", 0, 0, 0.3695]], "relaxed_in": "r²SCAN", "starting_structure": "a calculated one from the Materials Project"}, "ground_state": {"method": "r²SCAN", "program": "our DFT code", "energy_above_hull_meV_per_atom": 0, "magnetic_order_without_4f_moments": "none"}, "notes_on_the_results": {"notes": ["In 10²¹ V/m², Vzz comes out as +3.28 (asymmetry 0.00) at Er. That isn't given as a value, since the 4f electrons are frozen as a round shell, which leaves out their own gradient.", "By Löwdin's projections, O's p orbital along the axis of Vzz holds 1.68 electrons, and the two across it 1.66 each on average. These counts move charge from anions to cations, so they compare only between sites with like neighbours, and to about 0.03 electron. In our tests an imbalance of under 0.2 electron followed the gradient poorly."]}, "run_times": {"this_property": ["Our DFT code, r²SCAN single point with electric field gradients (6 atoms, 500 k-points): 4 s on 4 vCPUs (AMD EPYC).", "Our DFT code, r²SCAN single point (6 atoms, 500 k-points): 6 s on 4 vCPUs (AMD EPYC).", "Together these used 40 vCPU-seconds."]}}